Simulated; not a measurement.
{"formula": "YSc2In", "space_group": "P4/mmm", "property": "magnetic moments under pressure", "method": {"name": "r²SCAN, from cells of slightly less and more volume with the shape and atoms relaxed, at 0 K", "program": "dft", "known_error": "In our tests of r²SCAN on three strongly magnetic metals, the net moment's fall with pressure was within 12% of the measured one in two of them, but three times too small in YFe₂, and in 29 crystals whose d ln m/d ln V was 1 or more, another meta-GGA found no magnetic order in half, and typically differed by a factor of two in the rest."}, "notes": ["The remaining notes are on the crystal's structure and ground state.", "r²SCAN can give a metal moments that are too large, or that the real one lacks, and can choose the wrong order."], "values": {"log_moment_slope_with_log_volume": 0.54, "hydrostatic_bulk_modulus_GPa": 57.2}, "structure": {"cell": {"a": 4.639, "c": 4.68}, "sites": [["Y", "1a", 0, 0, 0], ["Sc", "2e", 0, 0.5, 0.5], ["In", "1c", 0.5, 0.5, 0]], "relaxed_in": "r²SCAN", "starting_structure": "a calculated one from the Alexandria database"}, "ground_state": {"method": "r²SCAN", "program": "dft", "energy_above_hull_meV_per_atom": 42, "magnetic_order": "ferromagnetic"}, "notes_on_the_results": {"notes": ["With 2% less and more volume (steps of 0.02 in ln V), and the shape and atoms relaxed, in the same magnetic order, the pressure changes by +1.18 and −1.11 GPa, which is a bulk modulus of 57.2 GPa. Each 1% of volume changes a by 0.30% and c by 0.40%.", "The integral of the spin density's size, which is 0.51 μB per atom, changes by −1.14% when squeezed and by +1.01% when stretched, so d ln m/d ln V is 0.54. The net moment changes by −0.017 and +0.014 μB per formula unit."]}, "run_times": {"this_property": ["r²SCAN relaxation in a fixed cell, 5 runs (4 atoms, 1,960 k-points, spin-polarised, 1 step): 9 to 19 s each on 16 vCPUs, summing to 69 s."]}}